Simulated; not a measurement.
{"formula": "Cr4SnTe8", "space_group": "R-3m", "property": "magnetic ground state among collinear orders", "method": {"name": "r²SCAN+rVV10", "program": "dft", "known_error": "On metals of V to Ni other than oxides and halides in our tests, it told rightly whether a magnet has a net moment or is an antiferromagnet in 82 of 96, made strong magnets' net moments 14% too large on average, and gave moments to 13 of 22 that have no magnetic order. Its competing phases and elements may have used any of our builds. Put on one zero, their energies agreed within 0.13 meV per atom in nine of ten, but about one magnetic run in fifty ended in another state."}, "notes": ["The moments are spins alone, and a site's is that within a sphere whose radius is about 0.4 of its atom's shortest bond.", "A label such as Cr1 counts that element's sites, in the structure's order.", "The values with spin–orbit coupling rest on a further run, with no atom moved and the spins started along c. All the others leave it out.", "The polarisation is averaged over about 0.1 eV.", "Moments that are too large can reverse the polarisation's sign, as they do in iron.", "In our tests, without rVV10, r²SCAN made most magnetic metals' net moments too large, a few by over half. A weak moment can be several times too large, and even a large one may not be real."], "caution": "Some of these results are doubtful; see the notes after them.", "structure": {"cell": {"a": 7.747, "c": 21.558}, "sites": [["Cr", "3a", 0, 0, 0], ["Cr", "9e", 0.5, 0, 0], ["Sn", "3b", 0, 0, 0.5], ["Te", "6c", 0, 0, 0.259], ["Te", "18h", 0.1671, 0.8329, 0.5947]], "relaxed_in": "r²SCAN+rVV10", "starting_structure": "a calculated one from the Alexandria database"}, "values": {"magnetic_order": "ferromagnetic", "kind_of_order_is_decided_in_this_method": true, "net_moment_μB_per_formula_unit": 10.95, "magnetisation_T": 0.34, "site_moments_μB": {"Cr1": 3.17, "Cr2": 3.07, "Te1": -0.22, "Te2": -0.17}, "spin_polarisation_at_fermi_level_percent": 40, "with_spin_orbit": {"sizes_of_spin_moments_μB": {"Cr": {"from": 3.07, "to": 3.22}, "Te": 0.17}, "net_spin_moment_μB_per_formula_unit": 11.27}, "without_it_on_the_same_k_points": {"sizes_of_spin_moments_μB": {"Cr": {"from": 3.07, "to": 3.18}, "Te": 0.18}, "net_spin_moment_μB_per_formula_unit": 11.01}, "list_of_orders": [{"order": "parallel spins", "energy_meV_per_magnetic_atom": 0}, {"order": "spins opposed in none of the Cr1–Cr2 pairs at 3.87 Å and all at 7.53 Å", "energy_meV_per_magnetic_atom": 11.6}, {"order": "spins opposed in 1/3 of the Cr1–Cr2 pairs at 3.87 Å and 1/6 at 7.53 Å", "energy_meV_per_magnetic_atom": 34}, {"order": "spins opposed in 1/3 of the Cr1–Cr2 pairs at 3.87 Å and 1/3 at 7.53 Å", "energy_meV_per_magnetic_atom": 38}, {"order": "spins opposed in all of the Cr1–Cr2 pairs at 3.87 Å and all at 7.53 Å", "energy_meV_per_magnetic_atom": 46}]}, "ground_state": {"method": "r²SCAN+rVV10", "program": "dft", "energy_above_hull_meV_per_atom": 56}, "notes_on_the_results": {"notes": ["By their coarse meshes of k-points, the list's energies can be several meV off.", "This is the lowest state found from ten collinear starts. The list's distances and energies, per Cr, are from rougher runs with fewer k-points, on the structure relaxed from parallel spins. With the two compared states relaxed and with the full k-points, the best other state lies 4.3 meV per Cr higher. The list leaves out further states, from +47 up.", "The best other state, which lay at +11.6 meV per Cr in the rougher runs, has relaxed into a structure that differs from the ground state's by a strain of up to 2.0% and shifts of up to 0.03 Å. A start with parallel spins that is relaxed from there reaches no clearly lower form."]}}